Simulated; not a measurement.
{"film": "amorphous In–Ga–Zn oxide (In:Ga:Zn = 4:1:1)", "defect": "one H in an oxygen vacancy", "method": "Plane-wave PAW DFT in VASP 6.6.1, with the potentials In_d, Ga_d_GW, Zn, O and H, at 450 eV, in a periodic amorphous cell of about 72 metal atoms, made self-consistent at the one k-point (¼, ¼, ¼). Each run begins with a rough one in PBEsol, which in a charged cell gives a BRMIX warning, as it starts from neutral atoms. Every run is a single point at a structure that r²SCAN relaxed in our DFT code, in a cell that a learned potential had quenched. A defect's structure is a minimum from a search about one site. It needn't be the lowest there, nor its charge the stable one. The cell has one defect for about 100 O, and a uniform background cancels any charge. Its O are matched to the perfect film's by the least movement, which also names any vacant site, and a distance from the defect is from the nearest of that site and its H. r²SCAN and LAK are meta-GGAs, and HSE06 is a screened hybrid. A shift is a core electron's binding energy, as XPS sees it, less its element's mean in the perfect cell. An initial-state shift has no hole, and is that of the depth of r²SCAN's 1s level, for the metals too. A shift with the hole comes from the cost in total energy of taking an electron from one atom's O 1s, In 3d, Ga 2p or Zn 2p shell and out of the cell, while the valence electrons relax, without spin, and the atoms and the other core electrons are held. That cost less the 1s level's depth is set against its mean over eight O, or two atoms of that metal, drawn at random from the perfect cell, and the difference is added to the initial-state shift. A defect's cell is aligned with the perfect one on the levels of the half of the atoms that lie furthest from the defect. The atoms described are any hydroxyl's O, the nearest metal to any H on metal and, where electrons are trapped, the nearby metal or pair of metals whose spheres gain most s electrons in r²SCAN. Beside an H, those must also match the metals that hold the electrons in our DFT code. If that leaves no O or no metal, the most changed one is added, which is that within 4 Å whose 1s level the defect moves most, up or down. In, Ga and Zn count as bonded to O within 2.65, 2.35 and 2.5 Å, and to H within 2.45, 2.2 and 2.25, and H to O within 1.3.", "film's_making": "The film is modelled by 7 cubic, periodic and stoichiometric cells of 174 atoms, with no surface and no hydrogen of their own. A learned potential cooled each from a melt, at 10 K/ps from 1,900 to 700 K, at no pressure. 1 more of this film's cells was dropped for beginning to crystallise. r²SCAN relaxed the cells to zero pressure, though a cube keeps a shear stress of about 1 GPa, and aged them: it put a vacancy (neutral, and +2) or a proton at each O, or a hydride beside each metal atom, relaxed, undid that and relaxed again, and kept any form that was over 0.04 eV lower with no O–O or metal–metal bond. A wider search can still find lower ones. A sputtered or ALD film isn't made so, and its structure may differ.", "known_errors": "An initial-state shift can have the wrong sign beside a defect: in our first 450 or so defects, r²SCAN's hole added 0.4 to 1.0 eV at a hydroxyl, and took 0.3 to 1.0 eV from a metal with trapped electrons, 0.2 ± 0.1 from a hydride's metal and 0.1 ± 0.2 from an O beside a vacancy. Beside a charged defect that was alone, with no free carriers, the shifts would be roughly 0.2 eV higher for each positive charge and lower for each negative one, which can be 100% of them, and that isn't added. The few drawn atoms leave the zero of the shifts with a hole unsure by about 0.04 eV, or 8% of a shift of 0.5 eV. In five defects' cells, a cutoff of 600 eV or four k-points moved r²SCAN's shifts by at most 0.01 eV, or 2% of their mean size. Between gases, such shifts were within about 5% of those of PySCF with all electrons, though each metal had only two or three gases. No larger cell was tried, and no second code has repeated a film.", "lab_check": "Against hydroxyls' measured O 1s shifts in eight crystalline hydroxides and oxyhydroxides, r²SCAN's were 14% (0.16 eV) off on average, mostly too small, which passes our bar of 25%. LAK's and HSE06's were 12% off. In amorphous InGaZnO₄, ZnGa₂O₄ and ZnAl₂O₄, seven separations of O 1s from a metal's line, less the same in that metal's own oxide, were 92% (0.23 eV) off in r²SCAN, which misses that bar, though the sources themselves scatter by 0.1 to 0.3 eV. The shifts of metal–metal bonds in GaSe and InSe had the right sign and were 33% too small, but are too few for a test. No shift at a vacancy or a hydride was checked.", "series": "XPS shifts: single H atoms in oxygen vacancies in amorphous In–Ga–Zn oxide (In:Ga:Zn = 4:1:1)", "cell": {"name": "cell 5, site 103", "atoms_with_no_defect": "In48 Ga12 Zn12 O102", "side_Å": 13.17, "film's_density_g/cm³": 6.37}, "charge": "+1", "hydrogen_is": "H on metal", "metals_about_the_vacant_site_in_the_perfect_film": "In3", "atoms_within_4_Å_of_the_defect_or_described_below,_by_their_numbers_in_this_cell,_xyz_in_Å": "the vacant site: 0.26 -0.07 0.08; H 173: 0.00 0.00 0.00; In 22: -1.28 -0.97 1.29; In 47: 0.70 1.95 -0.44; In 1: 0.38 -1.55 -1.50; O 92: 2.07 1.49 1.03; O 100: -0.49 -2.67 0.10; O 111: 2.47 -1.12 -1.19; O 158: -1.13 -0.70 -2.53; O 93: -0.86 1.95 -1.94; O 165: -2.89 0.03 0.20; In 29: 3.15 -0.27 0.64; O 102: -1.67 0.70 2.58; In 5: -2.56 0.70 -1.78; O 120: -0.69 3.17 0.53; O 140: -0.15 -1.85 2.89; O 160: 2.50 -2.03 1.62; O 87: 1.90 1.95 -2.16; In 45: -2.40 2.32 1.43; In 0: 0.84 -3.36 1.72; Zn 71: 2.89 0.18 -2.59; In 41: 0.19 1.43 -3.71", "atoms": [{"line": "O 1s of atom 111", "is": "the most changed O within 4 Å", "neighbours_(and_how_many_O_each_metal_has)": "Zn at 1.96 Å (4 O), In at 2.13 Å (5 O), In at 2.16 Å (4 O), In at 2.24 Å (5 O)", "from_the_defect_Å": 2.76, "in_the_perfect_film": "Zn at 1.94 Å (4 O), In at 2.12 Å (5 O), In at 2.16 Å (5 O), In at 2.22 Å (5 O)", "moved_from_there_Å": 0.13, "initial-state_shift_in_r²SCAN_eV": 1.06, "of_which_the_change_from_the_perfect_film_eV": 0.44, "shift_with_the_hole_eV": {"r²SCAN": 0.98, "LAK": 0.99, "HSE06": 1.01}}, {"line": "In 3d of atom 22", "is": "the nearest metal to an H on metal", "neighbours": "O at 2.14, 2.14, 2.15, 2.19 and 2.22 Å; H at 2.06 Å; nearest metal In at 3.19 Å", "from_the_defect_Å": 2.06, "in_the_perfect_film": "O at 2.11, 2.16, 2.17, 2.17, 2.23 and 2.27 Å; nearest metal In at 3.19 Å", "moved_from_there_Å": 0.06, "initial-state_shift_in_r²SCAN_eV": 0.43, "of_which_the_change_from_the_perfect_film_eV": 0.48, "shift_with_the_hole_eV": {"r²SCAN": 0.28, "LAK": 0.29, "HSE06": 0.31}}], "other_atoms_within_4_Å": {"columns": "the atom (and its neighbours), its distance from the defect in Å, its initial-state shift in r²SCAN, and the change in that from the perfect film, in eV", "rows": ["In 47 (4 O and 1 H, was 5 O) 2.12 0.65 0.62", "In 1 (4 O and 1 H, was 5 O) 2.17 0.46 0.60", "O 92 (In2Zn) 2.57 0.35 0.36", "O 100 (In3Zn) 2.70 0.77 0.37", "O 158 (In3) 2.86 0.04 0.23", "O 93 (In4) 2.88 0.28 0.23", "O 165 (In2Ga, was In3Ga) 2.90 0.59 0.08", "In 29 (5 O) 2.96 0.49 0.04", "O 102 (In4) 3.16 0.28 0.13", "In 5 (5 O) 3.20 0.43 0.10", "O 120 (In3Zn) 3.29 0.38 0.09", "O 140 (In4) 3.35 -0.04 0.09", "O 160 (In2Ga) 3.35 -0.02 0.08", "O 87 (In3Zn) 3.43 0.34 0.18", "In 45 (5 O, was 6 O) 3.63 0.36 0.04", "In 0 (5 O) 3.72 0.29 0.10", "Zn 71 (4 O) 3.76 0.30 0.17", "In 41 (5 O) 3.98 0.18 0.11"]}, "initial-state_shifts_in_r²SCAN_of_the_cell's_101_O": {"mean_change_from_the_perfect_film_of_the_11_within_4_Å_eV": 0.21, "greatest_eV": {"here": 1.06, "at_the_same_sites_in_the_perfect_film": 0.86}, "number_over_+0.8_eV": {"here": 2, "at_the_same_sites_in_the_perfect_film": 1}}, "rough_addition_to_the_shifts_beside_the_defect_if_it_were_alone,_with_no_background_or_free_carriers,_as_a_point_charge_in_the_film's_calculated_static_permittivity_eV": 0.18, "mean_seconds_for_one_hole_on_16_vCPUs,_with_the_last_two_starting_from_r²SCAN's_orbitals": {"the start in PBEsol": 270, "r²SCAN": 486, "LAK": 549, "HSE06": 2642}, "run_times": ["r²SCAN ground state, with core levels and field gradients, in VASP, 2 runs (174 atoms): 477 to 583 s each on 16 vCPUs (AMD EPYC).", "single points with a core hole in r²SCAN, then LAK, then HSE06, in VASP, 2 runs (174 atoms): 3,104 to 4,793 s each on 16 vCPUs (AMD EPYC, Intel Xeon).", "LAK ground state, with core levels and field gradients, in VASP (174 atoms): 1,064 s on 16 vCPUs (AMD EPYC).", "HSE06 ground state, with core levels and field gradients, in VASP (174 atoms): 3,692 s on 16 vCPUs (Intel Xeon)."]}